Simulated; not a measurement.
{"formula": "ScCoSi", "space_group": "Pnma", "property": "shifts of the vibrations at Γ with pressure", "method": {"name": "harmonic modes at Γ, from force constants by displacements in r²SCAN, in cells with 2% less and more volume, with the shape and atoms relaxed, in the same magnetic order", "program": "The DFT code, with our own scripts for the modes and their slopes", "known_error": "In our only test on a metal, Sb, the slope was nearly twice the measured one, while in 14 insulators without moments, half of 62 measured slopes, all under 10 cm⁻¹ per GPa, were met within 0.4."}, "notes": ["A Grüneisen parameter is −d ln ν/d ln V, and a slope is that times the frequency over the bulk modulus, both at zero pressure and 0 K.", "In our tests, two codes' Grüneisen parameters differed by up to 0.15 for lines above 170 cm⁻¹, and mostly by up to 0.4 for those from 90 to 150, and none under 90 was compared. For a line near 90 cm⁻¹ that pressure softens fast, they were −5.9 and −4.4.", "In our tests on 20 non-magnetic metals in r²SCAN, 1.5 times the k-points along each axis changed the highest line's Grüneisen parameter by 3% or less in 18, and by 10 and 14% in the other two.", "The magnetic order lowers the symmetry, and so splits some lines. Their means are given.", "The k-points can move a metal's low modes far: in our tests a denser mesh raised one by half in one metal, and made a large imaginary one real in another."], "caution": "Some of these results are doubtful; see the notes after them.", "values": {"highest_mode_slope_cm-1_per_GPa": 4.7, "highest_mode_gruneisen_parameter": 1.44, "least_gruneisen_parameter_of_modes_from_50_cm-1": 0.5, "modes": [{"frequency_cm-1": 148, "symmetry": "Ag", "allowed_in": "Raman", "gruneisen_parameter": 0.5, "slope_cm-1_per_GPa": 0.6, "kinetic_energy_and_motion": "Co 55%, Si 25%, Sc 20%"}, {"frequency_cm-1": 168, "symmetry": "B3u", "allowed_in": "infrared", "gruneisen_parameter": 1.4, "slope_cm-1_per_GPa": 1.9, "kinetic_energy_and_motion": "Sc 76%, Co 23%"}, {"frequency_cm-1": 170, "symmetry": "B1u", "allowed_in": "infrared", "gruneisen_parameter": 0.87, "slope_cm-1_per_GPa": 1.2, "kinetic_energy_and_motion": "Co 58%, Si 21%, Sc 21%"}, {"frequency_cm-1": 177, "symmetry": "B3g", "allowed_in": "Raman", "gruneisen_parameter": 1.34, "slope_cm-1_per_GPa": 1.9, "kinetic_energy_and_motion": "Co 84%"}, {"frequency_cm-1": 179, "symmetry": "Au", "allowed_in": "neither Raman nor infrared", "gruneisen_parameter": 1.45, "slope_cm-1_per_GPa": 2.1, "kinetic_energy_and_motion": "Co 88%"}, {"frequency_cm-1": 182, "symmetry": "B1g", "allowed_in": "Raman", "gruneisen_parameter": 1.09, "slope_cm-1_per_GPa": 1.6, "kinetic_energy_and_motion": "Sc 44%, Co 34%, Si 22%"}, {"frequency_cm-1": 188, "symmetry": "Ag", "allowed_in": "Raman", "gruneisen_parameter": 1.23, "slope_cm-1_per_GPa": 1.8, "kinetic_energy_and_motion": "Sc 60%, Co 35%"}, {"frequency_cm-1": 194, "symmetry": "B2g", "allowed_in": "Raman", "gruneisen_parameter": 1.13, "slope_cm-1_per_GPa": 1.8, "kinetic_energy_and_motion": "Sc 64%, Si 20%, Co 16%"}, {"frequency_cm-1": 198, "symmetry": "Ag", "allowed_in": "Raman", "gruneisen_parameter": 1.32, "slope_cm-1_per_GPa": 2.1, "kinetic_energy_and_motion": "Sc 51%, Co 40%"}, {"frequency_cm-1": 204, "symmetry": "B3u", "allowed_in": "infrared", "gruneisen_parameter": 1.59, "slope_cm-1_per_GPa": 2.6, "kinetic_energy_and_motion": "Co 51%, Sc 30%, Si 19%"}, {"frequency_cm-1": 206, "symmetry": "B1u", "allowed_in": "infrared", "gruneisen_parameter": 1.77, "slope_cm-1_per_GPa": 2.9, "kinetic_energy_and_motion": "Co 54%, Sc 46%"}, {"frequency_cm-1": 211, "symmetry": "B2g", "allowed_in": "Raman", "gruneisen_parameter": 1.59, "slope_cm-1_per_GPa": 2.7, "kinetic_energy_and_motion": "Co 98%"}, {"frequency_cm-1": 211, "symmetry": "Ag", "allowed_in": "Raman", "gruneisen_parameter": 1.18, "slope_cm-1_per_GPa": 2.0, "kinetic_energy_and_motion": "Co 52%, Sc 44%"}, {"frequency_cm-1": 229, "symmetry": "B1g", "allowed_in": "Raman", "gruneisen_parameter": 1.23, "slope_cm-1_per_GPa": 2.2, "kinetic_energy_and_motion": "Co 62%, Sc 37%"}, {"frequency_cm-1": 236, "symmetry": "B2g", "allowed_in": "Raman", "gruneisen_parameter": 1.71, "slope_cm-1_per_GPa": 3.2, "kinetic_energy_and_motion": "Co 82%, Sc 15%"}, {"frequency_cm-1": 237, "symmetry": "B2u", "allowed_in": "infrared", "gruneisen_parameter": 1.5, "slope_cm-1_per_GPa": 2.9, "kinetic_energy_and_motion": "Sc 51%, Co 48%"}, {"frequency_cm-1": 238, "symmetry": "Au", "allowed_in": "neither Raman nor infrared", "gruneisen_parameter": 1.44, "slope_cm-1_per_GPa": 2.7, "kinetic_energy_and_motion": "Sc 97%"}, {"frequency_cm-1": 244, "symmetry": "B3u", "allowed_in": "infrared", "gruneisen_parameter": 1.46, "slope_cm-1_per_GPa": 2.8, "kinetic_energy_and_motion": "Co 61%, Sc 38%"}, {"frequency_cm-1": 257, "symmetry": "B3g", "allowed_in": "Raman", "gruneisen_parameter": 1.59, "slope_cm-1_per_GPa": 3.3, "kinetic_energy_and_motion": "Sc 93%"}, {"frequency_cm-1": 264, "symmetry": "B1u", "allowed_in": "infrared", "gruneisen_parameter": 1.83, "slope_cm-1_per_GPa": 3.9, "kinetic_energy_and_motion": "Sc 75%, Co 21%"}, {"frequency_cm-1": 266, "symmetry": "B2g", "allowed_in": "Raman", "gruneisen_parameter": 1.36, "slope_cm-1_per_GPa": 2.9, "kinetic_energy_and_motion": "Sc 97%"}, {"frequency_cm-1": 301, "symmetry": "B3u", "allowed_in": "infrared", "gruneisen_parameter": 1.53, "slope_cm-1_per_GPa": 3.7, "kinetic_energy_and_motion": "Si 80%; stretches Co–Si"}, {"frequency_cm-1": 302, "symmetry": "B1u", "allowed_in": "infrared", "gruneisen_parameter": 1.43, "slope_cm-1_per_GPa": 3.5, "kinetic_energy_and_motion": "Si 77%, Sc 17%; stretches Co–Si"}, {"frequency_cm-1": 302, "symmetry": "Ag", "allowed_in": "Raman", "gruneisen_parameter": 1.65, "slope_cm-1_per_GPa": 4.0, "kinetic_energy_and_motion": "Si 73%; stretches Co–Si"}, {"frequency_cm-1": 333, "symmetry": "B2g", "allowed_in": "Raman", "gruneisen_parameter": 1.81, "slope_cm-1_per_GPa": 4.8, "kinetic_energy_and_motion": "Si 79%, Sc 20%"}, {"frequency_cm-1": 369, "symmetry": "B2g", "allowed_in": "Raman", "gruneisen_parameter": 1.48, "slope_cm-1_per_GPa": 4.4, "kinetic_energy_and_motion": "Si 97%; stretches Co–Si"}, {"frequency_cm-1": 372, "symmetry": "B3u", "allowed_in": "infrared", "gruneisen_parameter": 1.43, "slope_cm-1_per_GPa": 4.2, "kinetic_energy_and_motion": "Si 78%; stretches Co–Si"}, {"frequency_cm-1": 373, "symmetry": "B1u", "allowed_in": "infrared", "gruneisen_parameter": 1.7, "slope_cm-1_per_GPa": 5.0, "kinetic_energy_and_motion": "Si 76%, Co 16%; stretches Co–Si"}, {"frequency_cm-1": 375, "symmetry": "Ag", "allowed_in": "Raman", "gruneisen_parameter": 1.62, "slope_cm-1_per_GPa": 4.8, "kinetic_energy_and_motion": "Si 83%; stretches Co–Si"}, {"frequency_cm-1": 376, "symmetry": "Au", "allowed_in": "neither Raman nor infrared", "gruneisen_parameter": 1.29, "slope_cm-1_per_GPa": 3.9, "kinetic_energy_and_motion": "Si 90%; stretches Co–Si"}, {"frequency_cm-1": 379, "symmetry": "B3g", "allowed_in": "Raman", "gruneisen_parameter": 1.3, "slope_cm-1_per_GPa": 3.9, "kinetic_energy_and_motion": "Si 88%; stretches Co–Si"}, {"frequency_cm-1": 395, "symmetry": "B2u", "allowed_in": "infrared", "gruneisen_parameter": 1.34, "slope_cm-1_per_GPa": 4.2, "kinetic_energy_and_motion": "Si 78%, Sc 15%; stretches Co–Si"}, {"frequency_cm-1": 410, "symmetry": "B1g", "allowed_in": "Raman", "gruneisen_parameter": 1.44, "slope_cm-1_per_GPa": 4.7, "kinetic_energy_and_motion": "Si 77%, Sc 19%; stretches Co–Si"}], "bulk_modulus_GPa": 125, "percent_change_of_axes_for_1_percent_of_volume": {"a": 0.37, "b": 0.27, "c": 0.36}}, "structure": {"cell": {"a": 6.445, "b": 3.979, "c": 6.789}, "sites": [["Sc", "4c", 0.0106, 0.25, 0.1958], ["Co", "4c", 0.3491, 0.25, 0.9408], ["Si", "4c", 0.2048, 0.25, 0.6105]], "relaxed_in": "r²SCAN", "starting_structure": "a calculated one from the Materials Project"}, "ground_state": {"method": "r²SCAN", "program": "dft", "energy_above_hull_meV_per_atom": 0, "magnetic_order": "antiferromagnetic"}, "notes_on_the_results": {"notes": ["If it's really a metal, free electrons largely hide the infrared lines.", "A separate calculation of its harmonic spectrum, by frozen waves, found no imaginary mode at its own wavevectors.", "The remaining notes are on the crystal's structure and ground state.", "DFT often gives a metal weak moments that the real one lacks, so this one's may not be real."]}, "run_times": {"this_property": ["r²SCAN relaxation in a fixed cell, 8 runs (24 atoms, 256 k-points, spin-polarised): from 65 s (2 steps) to 1.7 min (4 steps) on 16 vCPUs (AMD EPYC), summing to 11 min.", "r²SCAN finite-difference Γ-point phonons with their ground state, 3 runs (24 atoms, 256 k-points, spin-polarised): 3.0 to 3.8 h each on 16 vCPUs (Intel Xeon), summing to 10 h.", "Together these used 168 vCPU-hours."]}}